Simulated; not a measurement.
{"material": "amorphous Lu₂O₃ on GaN", "family": "amorphous insulators on GaN and silicon carbide", "design": {"channel": "GaN", "host": "Lu", "guest": null, "share": 0.3, "nitrogen": 0}, "what": "one cell of amorphous Lu₂O₃", "formula": "Lu40O60", "method": "Quenched from the melt with the learned potential PET-MAD, which also gave the vibrations, and relaxed with its cell in r²SCAN (our DFT code). The gap with vibrations is from one snapshot, so its difference from the gap at rest is noisy. A gap is at Γ. It passes over one filled level for every 20 anions, and up to as many empty ones that are spread over fewer than ten atoms. The optical permittivity is from r²SCAN in VASP.", "check_against_measurements": {"summary": "Barriers for holes were compared with 18 photoemission values from three groups, mostly of simple oxides on GaN. A change of insulator within one group's values was 0.63 eV off, against 1.03 eV for predicting no change, but among the metal oxides alone it was hardly better than predicting no change. Barriers for electrons failed the same check (1.6 eV off, no better than no change), and oxynitrides, the interface's own dipole and the other properties are unchecked.", "properties": {"barrier for holes": {"bar": "missed, with an error in a change of 0.63 eV, where 0.5 was allowed and predicting no change gives 1.03", "least_change_taken_as_resolved": "0.65 eV"}}, "failed": {"barrier for electrons": "an error in a change of 1.63 eV, against a bar of 0.50 and 1.60 for predicting no change"}}, "known_limit": "Against 12 measured cases on GaN and SiC, ten of this method's conduction edges were within about 0.8 eV, as often high as low. MgO's was about 3 eV too low, and that of an oxide of Al and Ti 1.5 eV too high. So a change in the barrier for electrons between insulators was no better than predicting none.", "caveats": ["By our own rule, a cell is partly crystallised if its cations' strongest Bragg peak is over half a perfect crystal's. Glassy ones have 0.15 to 0.4 of it, and some lie between.", "The hybrid's gaps of these glasses can miss those of real films by about 2 eV either way. Silica's is 9.9 eV against a measured 8.9 (Afanas'ev and Stesmans, 2000), and MgO's barriers on GaN are 2.3 eV for holes and 0.1 for electrons, against a measured 1.2 and 2.8 (Supardan and colleagues, 2019)."], "quench_ps": 13.8, "partly_crystallised": false, "density_g_cm3": 9.248, "optical_permittivity_zz": 3.683, "gap_ev": {"r2scan": 3.549, "hse06": 4.679, "dielectric_dependent_pbe0": 5.604, "dielectric_dependent_pbe0_with_vibrations": 5.213}, "cations": {"Lu": {"anions_around": 5.95, "median_bond_angstrom": 2.221}}, "largest_force_left_ev_angstrom": 0.02, "structure_from_learned_potential": {"lattice_angstrom": [[11.245, 0.0, 0.0], [0.0, 11.245, 0.0], [0.0, 0.0, 11.245]], "sites_fractional": [["Lu", 0.2055, 0.4742, 0.9011], ["Lu", 0.9271, 0.9641, 0.9111], ["Lu", 0.6769, 0.9985, 0.0225], ["Lu", 0.5645, 0.2771, 0.5501], ["Lu", 0.3922, 0.4987, 0.1097], ["O", 0.6872, 0.1198, 0.1688], ["O", 0.4892, 0.8411, 0.4869], ["Lu", 0.4372, 0.2538, 0.98], ["O", 0.5236, 0.8884, 0.0521], ["O", 0.8044, 0.6138, 0.7858], ["O", 0.4026, 0.1241, 0.1099], ["O", 0.9538, 0.2047, 0.5382], ["O", 0.8717, 0.9686, 0.1062], ["Lu", 0.8839, 0.7803, 0.1381], ["O", 0.0513, 0.4459, 0.255], ["O", 0.1118, 0.5893, 0.7654], ["O", 0.8896, 0.3421, 0.7479], ["O", 0.912, 0.4595, 0.5063], ["Lu", 0.5003, 0.7651, 0.6588], ["O", 0.1497, 0.3241, 0.7797], ["Lu", 0.039, 0.3679, 0.6196], ["O", 0.0181, 0.805, 0.9731], ["Lu", 0.9923, 0.0254, 0.6138], ["O", 0.6812, 0.4101, 0.4726], ["Lu", 0.7853, 0.2622, 0.0883], ["O", 0.4007, 0.8734, 0.7838], ["Lu", 0.3369, 0.969, 0.4728], ["Lu", 0.8348, 0.2982, 0.4041], ["O", 0.6211, 0.9117, 0.681], ["O", 0.6247, 0.4029, 0.7093], ["O", 0.8252, 0.6319, 0.028], ["O", 0.2542, 0.7918, 0.4754], ["O", 0.393, 0.3469, 0.6095], ["Lu", 0.0054, 0.2401, 0.883], ["O", 0.4308, 0.0945, 0.5903], ["Lu", 0.7442, 0.7324, 0.4051], ["Lu", 0.0138, 0.5689, 0.3909], ["Lu", 0.7233, 0.256, 0.8056], ["O", 0.2563, 0.3731, 0.0578], ["O", 0.8628, 0.6356, 0.2863], ["Lu", 0.5918, 0.4508, 0.3055], ["O", 0.3811, 0.517, 0.3005], ["O", 0.4794, 0.3091, 0.3823], ["O", 0.1752, 0.2756, 0.5274], ["O", 0.5386, 0.6515, 0.8134], ["Lu", 0.7661, 0.5038, 0.6271], ["Lu", 0.0973, 0.8495, 0.3814], ["Lu", 0.4268, 0.7651, 0.9392], ["O", 0.7586, 0.8726, 0.9044], ["O", 0.7063, 0.3769, 0.9585], ["Lu", 0.2967, 0.3792, 0.4194], ["O", 0.2686, 0.8834, 0.0215], ["O", 0.9249, 0.886, 0.7255], ["Lu", 0.9138, 0.4991, 0.1406], ["O", 0.5876, 0.1398, 0.9135], ["O", 0.3991, 0.4244, 0.8839], ["O", 0.6918, 0.1597, 0.4083], ["O", 0.5871, 0.6428, 0.3389], ["O", 0.8362, 0.1423, 0.9228], ["Lu", 0.8217, 0.027, 0.2965], ["Lu", 0.1635, 0.7305, 0.0723], ["Lu", 0.7645, 0.7999, 0.7259], ["O", 0.7271, 0.8385, 0.2323], ["O", 0.1174, 0.1458, 0.0185], ["O", 0.5439, 0.6201, 0.0612], ["O", 0.7613, 0.9125, 0.4542], ["Lu", 0.5656, 0.7571, 0.1846], ["Lu", 0.5231, 0.1788, 0.2517], ["Lu", 0.1799, 0.6638, 0.6036], ["Lu", 0.2747, 0.2013, 0.6655], ["O", 0.9803, 0.9878, 0.416], ["O", 0.1663, 0.5128, 0.4994], ["O", 0.3821, 0.7736, 0.2335], ["O", 0.0243, 0.7222, 0.5055], ["O", 0.0636, 0.0684, 0.7989], ["O", 0.3012, 0.6281, 0.9893], ["O", 0.4697, 0.0205, 0.3375], ["O", 0.2172, 0.9903, 0.3191], ["O", 0.0645, 0.5649, 0.0136], ["Lu", 0.2166, 0.0333, 0.9156], ["Lu", 0.3512, 0.961, 0.1846], ["Lu", 0.9674, 0.6487, 0.8765], ["Lu", 0.4568, 0.4874, 0.7217], ["O", 0.3816, 0.6221, 0.6019], ["O", 0.9404, 0.1917, 0.2769], ["O", 0.177, 0.0416, 0.5659], ["O", 0.5158, 0.3527, 0.1387], ["O", 0.225, 0.2513, 0.3009], ["O", 0.3489, 0.1401, 0.8377], ["Lu", 0.6128, 0.0037, 0.5055], ["Lu", 0.1012, 0.146, 0.4003], ["O", 0.6937, 0.6762, 0.5832], ["Lu", 0.5084, 0.0439, 0.7646], ["Lu", 0.1166, 0.2885, 0.1541], ["Lu", 0.3997, 0.684, 0.4018], ["Lu", 0.6757, 0.5608, 0.9299], ["O", 0.956, 0.3374, 0.0429], ["O", 0.648, 0.1484, 0.6644], ["O", 0.768, 0.3897, 0.2324], ["O", 0.0605, 0.7535, 0.2267]]}, "structure_after_r2scan": {"lattice_angstrom": [[11.096, 0.375, 0.259], [0.375, 11.484, -0.202], [0.259, -0.202, 11.236]], "sites_fractional": [["Lu", 0.2028, 0.4638, 0.9072], ["Lu", 0.9203, 0.961, 0.9202], ["Lu", 0.6662, 0.9603, 0.0662], ["Lu", 0.5924, 0.2846, 0.5392], ["Lu", 0.4018, 0.4855, 0.0912], ["O", 0.6863, 0.118, 0.1701], ["O", 0.4919, 0.8321, 0.4751], ["Lu", 0.4217, 0.2371, 0.9829], ["O", 0.5004, 0.8703, 0.0579], ["O", 0.8185, 0.6185, 0.7726], ["O", 0.4172, 0.1082, 0.1105], ["O", 0.9557, 0.2409, 0.5164], ["O", 0.865, 0.9537, 0.1264], ["Lu", 0.8773, 0.7703, 0.1493], ["O", 0.0188, 0.4321, 0.2764], ["O", 0.1147, 0.5738, 0.7648], ["O", 0.9186, 0.244, 0.7398], ["O", 0.93, 0.4836, 0.5215], ["Lu", 0.4998, 0.7674, 0.6511], ["O", 0.1457, 0.3195, 0.7931], ["Lu", 0.0265, 0.3639, 0.6384], ["O", 0.0138, 0.7964, 0.9823], ["Lu", 0.983, 0.0706, 0.6388], ["O", 0.6978, 0.4187, 0.4578], ["Lu", 0.7454, 0.2647, 0.0729], ["O", 0.3966, 0.8819, 0.7933], ["Lu", 0.3332, 0.9686, 0.4798], ["Lu", 0.8777, 0.3433, 0.3788], ["O", 0.6232, 0.9092, 0.6684], ["O", 0.6434, 0.4081, 0.6995], ["O", 0.8228, 0.6266, 0.0253], ["O", 0.2427, 0.8091, 0.5054], ["O", 0.4088, 0.3494, 0.6093], ["Lu", 0.0205, 0.2169, 0.9013], ["O", 0.4337, 0.0842, 0.5925], ["Lu", 0.708, 0.7421, 0.3931], ["Lu", 0.0158, 0.593, 0.3862], ["Lu", 0.7299, 0.245, 0.7996], ["O", 0.2583, 0.3676, 0.063], ["O", 0.8493, 0.6379, 0.2921], ["Lu", 0.5916, 0.4478, 0.2976], ["O", 0.3877, 0.5112, 0.2794], ["O", 0.4886, 0.319, 0.3818], ["O", 0.1806, 0.3099, 0.5365], ["O", 0.5414, 0.6504, 0.8019], ["Lu", 0.7579, 0.5268, 0.6087], ["Lu", 0.083, 0.8607, 0.4064], ["Lu", 0.4187, 0.7589, 0.9336], ["O", 0.7524, 0.8716, 0.9086], ["O", 0.7257, 0.3869, 0.934], ["Lu", 0.3027, 0.3865, 0.4121], ["O", 0.2581, 0.8751, 0.0259], ["O", 0.9059, 0.9261, 0.7226], ["Lu", 0.9079, 0.4903, 0.1335], ["O", 0.5925, 0.1556, 0.9074], ["O", 0.401, 0.415, 0.8823], ["O", 0.6771, 0.1535, 0.4049], ["O", 0.5678, 0.6339, 0.3361], ["O", 0.8424, 0.1402, 0.9392], ["Lu", 0.8338, 0.0547, 0.3031], ["Lu", 0.1649, 0.7308, 0.0891], ["Lu", 0.7743, 0.8107, 0.7224], ["O", 0.6911, 0.8182, 0.1981], ["O", 0.1532, 0.1376, 0.0244], ["O", 0.541, 0.6065, 0.0463], ["O", 0.7602, 0.9132, 0.4071], ["Lu", 0.5341, 0.7334, 0.1801], ["Lu", 0.5171, 0.1725, 0.2587], ["Lu", 0.1755, 0.6656, 0.608], ["Lu", 0.2881, 0.2162, 0.6656], ["O", 0.975, 0.0123, 0.4485], ["O", 0.2045, 0.5629, 0.448], ["O", 0.346, 0.7702, 0.2391], ["O", 0.0154, 0.7283, 0.5232], ["O", 0.0726, 0.041, 0.8197], ["O", 0.2988, 0.6232, 0.9873], ["O", 0.4621, 0.0167, 0.3367], ["O", 0.2077, 0.9892, 0.3341], ["O", 0.0641, 0.5632, 0.0267], ["Lu", 0.2375, 0.0104, 0.8993], ["Lu", 0.3397, 0.9618, 0.1852], ["Lu", 0.9695, 0.6456, 0.887], ["Lu", 0.461, 0.487, 0.724], ["O", 0.3823, 0.625, 0.6071], ["O", 0.9673, 0.1906, 0.2758], ["O", 0.1777, 0.0792, 0.5804], ["O", 0.5342, 0.3355, 0.1256], ["O", 0.2379, 0.251, 0.3039], ["O", 0.3513, 0.1401, 0.8334], ["Lu", 0.6087, 0.004, 0.4938], ["Lu", 0.1103, 0.1564, 0.4113], ["O", 0.6896, 0.6934, 0.576], ["Lu", 0.5222, 0.05, 0.7637], ["Lu", 0.1196, 0.2752, 0.1598], ["Lu", 0.3718, 0.6731, 0.4007], ["Lu", 0.6853, 0.5633, 0.9134], ["O", 0.9615, 0.3293, 0.0479], ["O", 0.6521, 0.1479, 0.6572], ["O", 0.7676, 0.3898, 0.2172], ["O", 0.0529, 0.7492, 0.2527]]}, "run_times": ["r²SCAN and HSE06 on the channel's crystal in our DFT code (4 atoms): 11 s on 16 vCPUs (Intel Xeon).", "melt, quench and vibrations of the glass with PET-MAD, 6 runs (100 atoms): 776 to 1,995 s each on 4 vCPUs (AMD EPYC, Intel Xeon).", "r²SCAN relaxation of the glass in our DFT code, 6 runs (100 atoms): 135 to 831 s each on 16 vCPUs (AMD EPYC).", "levels of the glass in our DFT code, once with HSE06 and twice with dielectric-dependent PBE0, 6 runs (100 atoms): 531 to 915 s each on 16 vCPUs (AMD EPYC, Intel Xeon).", "melt and quench of the insulator on the channel with PET-MAD, 10 runs (282 atoms): 927 to 1,490 s each on 16 vCPUs (AMD EPYC, Intel Xeon).", "r²SCAN relaxation of the stack in our DFT code, 10 runs (372 atoms): 522 to 784 s each on 16 vCPUs (AMD EPYC, Intel Xeon)."]}